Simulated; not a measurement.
{"formula": "ScPt2Ga", "space_group": "Cmcm", "property": "Bader charges", "method": {"name": "r²SCAN, with Bader's analysis of the density", "program": "our DFT code", "known_error": "In our tests on over 100 crystals, our DFT code's and VASP's mean charges of an element differed by 0.01 e in the median, and by about 0.3 e at most, in perchlorates, where our DFT code's match a calculation with all the electrons."}, "notes": ["A Bader charge is not an oxidation state: in a salt it's usually smaller, and in an alloy it also counts how the atoms share the space.", "Our own script averages the atoms' charges, and gives any maximum of the density on a bond between two like atoms of a non-metal or metalloid to those atoms.", "Electrons between the atoms, as in an electride, count as an atom's unless the density has a maximum there.", "The values leave out spin–orbit coupling."], "structure": {"cell": {"a": 3.461, "b": 10.629, "c": 7.199}, "sites": [["Sc", "4c", 0, 0.0338, 0.25], ["Pt", "8f", 0, 0.3726, 0.0476], ["Ga", "4c", 0, 0.7564, 0.25]], "relaxed_in": "r²SCAN", "starting_structure": "a calculated one from the Alexandria database"}, "values": {"mean_charges_e": {"Sc": 1.71, "Pt": -1.11, "Ga": 0.5}, "mean_basin_volumes_Å3": {"Sc": 10.1, "Pt": 21.8, "Ga": 12.4}}, "ground_state": {"method": "r²SCAN", "program": "our DFT code", "energy_above_hull_meV_per_atom": 13, "magnetic_order": "none"}, "notes_on_the_results": {"notes": ["The remaining notes are on the crystal's structure and ground state.", "Another structure of this formula, one from OQMD in space group P6_3/mmc, lies 6 meV per atom below the crystal."]}, "run_times": {"this_property": ["Our DFT code, r²SCAN single point with Bader charges (8 atoms, 750 k-points): 40 s on 4 vCPUs (AMD EPYC)."]}}